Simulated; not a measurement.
{"formula": "Sc3AsTe", "space_group": "P2_1/m", "property": "magnetic moments under pressure", "method": {"name": "r²SCAN, from cells of slightly less and more volume with the shape and atoms relaxed, at 0 K", "program": "dft", "known_error": "In our tests of r²SCAN on three strongly magnetic metals, the net moment's fall with pressure was within 12% of the measured one in two of them, but three times too small in YFe₂, and in 29 crystals whose d ln m/d ln V was 1 or more, another meta-GGA found no magnetic order in half, and typically differed by a factor of two in the rest."}, "notes": ["The values leave out spin–orbit coupling."], "caution": "The crystal's structure or ground state is in some doubt; see the notes after the results.", "structure": {"cell": {"a": 6.461, "b": 3.988, "c": 8.858, "beta": 95.59}, "sites": [["Sc", "2e", 0.0176, 0.25, 0.1686], ["Sc", "2e", 0.5234, 0.25, 0.1706], ["Sc", "2e", 0.6881, 0.25, 0.5846], ["As", "2e", 0.7394, 0.25, 0.9176], ["Te", "2e", 0.2081, 0.25, 0.6515]], "relaxed_in": "r²SCAN", "starting_structure": "a calculated one from the Alexandria database"}, "values": {"log_moment_slope_with_log_volume": 1.24, "hydrostatic_bulk_modulus_GPa": 74.4}, "ground_state": {"method": "r²SCAN", "program": "dft", "energy_above_hull_meV_per_atom": 66, "magnetic_order": "antiferromagnetic", "kind_of_order_is_decided_in_this_method": false}, "notes_on_the_results": {"notes": ["With 2% less and more volume (steps of 0.02 in ln V), and the shape and atoms relaxed, in the same magnetic order, the pressure changes by +1.55 and −1.42 GPa, which is a bulk modulus of 74.4 GPa. Each 1% of volume changes a by 0.31%, b by 0.28% and c by 0.40%, and the angles too.", "The integral of the spin density's size, which is 0.20 μB per atom, changes by −2.45% when squeezed and by +2.50% when stretched, so d ln m/d ln V is 1.24.", "The remaining notes are on the crystal's structure and ground state.", "The magnetic order is undecided, since the lowest states are too close to rank with confidence. DFT often gives a metal weak moments that the real one lacks, so this one's may not be real."]}, "run_times": {"this_property": ["r²SCAN relaxation in a fixed cell, 7 runs (20 atoms, 210 k-points, spin-polarised): from 63 s (2 steps) to 1.9 min (4 steps) on 16 vCPUs (AMD EPYC), summing to 10 min."]}}